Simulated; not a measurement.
{"material": "AuSn on InP(110)", "family": "metallic compounds on III–V and II–VI semiconductors", "design": {"semiconductor": "InP", "face": "(110)", "contact": "AuSn"}, "name": "AuSn on InP(110)", "semiconductor": "InP", "semiconductor_face": "(110)", "contact": "AuSn", "contact_structure": "relaxed from COD 1510301", "contact_space_group": "P6_3/mmc", "spin": "none, so any magnetic order is left out", "terminating_element": null, "segregated_element": null, "method": "Periodic cells of alternating semiconductor and contact, each with two interfaces and its own orientation of the contact, which takes the strain. The learned potential PET-MAD chose each cell's endings and arrangement. Our DFT code then relaxed all but the semiconductor's middle in r²SCAN (PAW, 480 eV). A barrier joins r²SCAN's Fermi level to the bulk's HSE06 band edges through the electrostatic potential in that middle, with spin–orbit coupling in the valence edge. It and the interface energy are means of the cell's two interfaces. The interface energy is against the bulk semiconductor and the strained contact, whose strain energy is the learned potential's, at the chemical potentials given, which are in the middle of any range that is left free, and against the pure element for any added atoms. That with no reservoir has each cell at the potentials that favour it least, of those that the two crystals allow. A relaxation has settled once its forces are under 0.12 eV/Å and the next step promises under 0.03 eV, or once they are under 0.35 eV/Å and two steps have gained under 0.03 eV.", "check_against_measurements": {"summary": "This method failed its comparison with measurements on such contacts. Against 47 published barriers of cleanly laid contacts on III–V crystals, nearly all pure metals and two on an antimony-covered face, it was 0.30 eV off (root mean square), and 0.19 eV too low on average. The difference between two contacts on one crystal was 0.22 eV off, which is worse than the 0.17 eV of predicting none, though the difference between two semiconductors under one metal did beat that. These compounds, the ordered alloys and interface energies are unchecked. So these values are this method's, and aren't known to be a real contact's.", "properties": {}}, "notes": ["with one cell, the barrier is that of the arrangement found, and another search could give a different one", "every interface is clean and at 0 K; the search lets the outer 3 to 4 Å of each crystal mix, which for a reactive metal can take up most or all of the contact, as that may be only 11 Å thick", "the search is short and can miss the lowest arrangement, and the barriers have no image lowering or band bending", "the k-mesh is shifted to leave out the zone's centre, so states at a band's very edge aren't sampled; a negative barrier means that the Fermi level lies in the band, and its size is rough", "VASP supplied the band edges' small steps from the k-mesh to the true extrema, and the spin–orbit shift"], "electron_barrier_eV": 0.46, "hole_barrier_eV": 0.87, "hse06_band_gap_eV": 1.34, "interface_energy_J_per_m2": 0.44, "interface_energy_with_no_reservoir_J_per_m2": 0.44, "values_are": "means over the cells", "cells_without_a_result": 0, "barrier_standard_error_eV": 0.14, "barrier_standard_error_is": "from the 0.14 eV by which such a contact's cells usually scatter", "chemical_potentials_against_the_elements_eV": {"In": -0.38, "P": -0.38, "Au": -0.19, "Sn": -0.19}, "cells": [{"contact_face": "(10-10)", "contact_strains_percent": [5.3, -4.1], "area_angstrom2": 49.3, "formula": "Au16In24P24Sn16", "electron_barrier_eV": 0.46, "hole_barrier_eV": 0.87, "interface_energy_J_per_m2": 0.44, "k_mesh": [4, 4, 1], "largest_force_eV_per_angstrom": 0.049, "relaxation_settled": true, "thickest_mixed_layer_angstrom": 0.0, "contact_atoms": 32, "contact_atoms_over_3.6_angstrom_from_the_semiconductors": 24, "structure_from_the_learned_potential": {"lattice_angstrom": [[4.174, 5.904, 0.0], [-4.174, 5.904, 0.0], [4.144, -0.021, 40.103]], "species": ["Sn", "Sn", "Au", "Au", "Au", "Au", "Sn", "Sn", "In", "In", "P", "P", "P", "P", "In", "In", "In", "In", "P", "P", "In", "In", "P", "P", "In", "In", "P", "P", "In", "In", "P", "P", "In", "In", "P", "P", "In", "In", "P", "P", "In", "In", "P", "P", "P", "P", "In", "In", "In", "In", "P", "P", "P", "P", "In", "In", "Sn", "Sn", "Au", "Au", "Au", "Au", "Sn", "Sn", "Sn", "Sn", "Au", "Au", "Au", "Au", "Sn", "Sn", "Sn", "Sn", "Au", "Au", "Au", "Au", "Sn", "Sn"], "cartesian_positions_angstrom": [[-2.068, 5.862, -15.681], [2.106, 5.863, -15.682], [0.017, 1.537, -14.81], [0.017, 7.44, -14.81], [0.015, 10.466, -14.068], [0.015, 4.563, -14.068], [2.103, 8.766, -13.46], [-2.071, 8.765, -13.46], [0.012, 5.816, -11.645], [0.012, 11.72, -11.645], [-2.073, 7.328, -11.36], [2.101, 7.329, -11.359], [0.01, 4.438, -9.441], [0.01, 10.341, -9.441], [2.096, 2.97, -9.336], [2.096, 8.874, -9.336], [0.004, 11.796, -7.326], [0.004, 5.892, -7.326], [2.093, 7.365, -7.285], [-2.082, 7.365, -7.285], [-2.087, 8.855, -5.218], [-2.087, 2.952, -5.218], [0.0, 10.331, -5.218], [0.0, 4.428, -5.218], [-4.174, 5.904, -3.131], [0.0, 5.904, -3.131], [-2.087, 7.38, -3.131], [2.087, 7.38, -3.131], [-2.087, 8.855, -1.044], [-2.087, 2.952, -1.044], [0.0, 10.331, -1.044], [0.0, 4.428, -1.044], [-4.174, 5.904, 1.044], [0.0, 5.904, 1.044], [-2.087, 7.38, 1.044], [2.087, 7.38, 1.044], [-2.087, 8.855, 3.131], [-2.087, 2.952, 3.131], [0.0, 10.331, 3.131], [0.0, 4.428, 3.131], [-4.174, 5.904, 5.218], [0.0, 5.904, 5.218], [-2.087, 7.38, 5.218], [2.087, 7.38, 5.218], [-0.005, 4.411, 7.283], [-0.005, 10.316, 7.284], [2.081, 8.842, 7.328], [-2.094, 8.842, 7.327], [-0.009, 5.918, 9.335], [4.167, 5.918, 9.336], [2.079, 7.384, 9.44], [-2.094, 7.385, 9.44], [-0.012, 4.366, 11.353], [-0.012, 10.267, 11.352], [-2.102, 8.759, 11.647], [2.074, 8.759, 11.647], [-0.015, 5.806, 13.451], [-0.016, 11.71, 13.452], [-2.103, 7.507, 14.07], [2.072, 7.507, 14.07], [2.073, 4.484, 14.806], [-2.101, 4.484, 14.806], [-0.013, 8.811, 15.675], [-0.013, 2.907, 15.675], [-2.104, 6.289, 16.916], [2.071, 6.289, 16.916], [-0.017, 10.599, 18.02], [-0.017, 4.695, 18.02], [-0.018, 7.658, 18.293], [-0.018, 1.755, 18.293], [-2.103, 3.311, 19.424], [2.072, 3.311, 19.424], [-0.018, 0.348, 20.67], [-0.018, 6.251, 20.671], [2.067, 4.694, 21.809], [-2.107, 4.694, 21.809], [-2.105, 7.634, 22.068], [2.069, 7.634, 22.068], [-0.018, 9.223, 23.182], [-0.017, 3.32, 23.182]]}, "structure_relaxed_in_r2scan": {"lattice_angstrom": [[4.174, 5.904, 0.0], [-4.174, 5.904, 0.0], [4.123, 0.044, 40.174]], "species": ["Sn", "Sn", "Au", "Au", "Au", "Au", "Sn", "Sn", "In", "In", "P", "P", "P", "P", "In", "In", "In", "In", "P", "P", "In", "In", "P", "P", "In", "In", "P", "P", "In", "In", "P", "P", "In", "In", "P", "P", "In", "In", "P", "P", "In", "In", "P", "P", "P", "P", "In", "In", "In", "In", "P", "P", "P", "P", "In", "In", "Sn", "Sn", "Au", "Au", "Au", "Au", "Sn", "Sn", "Sn", "Sn", "Au", "Au", "Au", "Au", "Sn", "Sn", "Sn", "Sn", "Au", "Au", "Au", "Au", "Sn", "Sn"], "cartesian_positions_angstrom": [[-2.074, 5.802, -15.72], [2.1, 5.802, -15.72], [0.012, 1.548, -14.851], [0.012, 7.452, -14.851], [0.013, 10.507, -14.077], [0.013, 4.603, -14.077], [2.1, 8.79, -13.466], [-2.074, 8.79, -13.466], [0.011, 5.809, -11.626], [0.011, 11.712, -11.626], [-2.076, 7.338, -11.372], [2.098, 7.338, -11.372], [0.008, 4.437, -9.424], [0.008, 10.341, -9.424], [2.095, 2.965, -9.332], [2.095, 8.869, -9.332], [0.005, 11.798, -7.32], [0.005, 5.894, -7.32], [2.092, 7.37, -7.282], [-2.083, 7.37, -7.282], [-2.087, 8.855, -5.218], [-2.087, 2.952, -5.218], [0.0, 10.331, -5.218], [0.0, 4.428, -5.218], [-4.174, 5.904, -3.131], [0.0, 5.904, -3.131], [-2.087, 7.38, -3.131], [2.087, 7.38, -3.131], [-2.087, 8.855, -1.044], [-2.087, 2.952, -1.044], [0.0, 10.331, -1.044], [0.0, 4.428, -1.044], [-4.174, 5.904, 1.044], [0.0, 5.904, 1.044], [-2.087, 7.38, 1.044], [2.087, 7.38, 1.044], [-2.087, 8.855, 3.131], [-2.087, 2.952, 3.131], [0.0, 10.331, 3.131], [0.0, 4.428, 3.131], [-4.174, 5.904, 5.218], [0.0, 5.904, 5.218], [-2.087, 7.38, 5.218], [2.087, 7.38, 5.218], [-0.005, 4.415, 7.279], [-0.005, 10.319, 7.278], [2.082, 8.844, 7.319], [-2.092, 8.844, 7.319], [-0.008, 5.912, 9.328], [4.166, 5.912, 9.328], [2.079, 7.383, 9.419], [-2.096, 7.383, 9.419], [-0.012, 4.377, 11.363], [-0.012, 10.28, 11.363], [-2.1, 8.753, 11.621], [2.075, 8.753, 11.621], [-0.016, 5.835, 13.453], [-0.016, 11.738, 13.453], [-2.103, 7.548, 14.068], [2.072, 7.548, 14.068], [2.071, 4.501, 14.838], [-2.104, 4.501, 14.838], [-0.017, 8.759, 15.693], [-0.017, 2.856, 15.693], [-2.104, 6.286, 16.939], [2.071, 6.286, 16.939], [-0.016, 10.555, 18.027], [-0.016, 4.652, 18.027], [-0.016, 7.622, 18.311], [-0.016, 1.718, 18.311], [-2.104, 3.259, 19.453], [2.071, 3.259, 19.453], [-0.018, 0.319, 20.691], [-0.018, 6.222, 20.691], [2.069, 4.686, 21.826], [-2.105, 4.686, 21.826], [-2.105, 7.622, 22.115], [2.07, 7.622, 22.115], [-0.019, 9.259, 23.205], [-0.019, 3.356, 23.205]]}}], "run_times": ["structure search with the learned potential PET-MAD, 3 runs (80 to 160 atoms): 546 to 1,056 s each on 16 vCPUs (AMD EPYC).", "r²SCAN relaxation in our DFT code (80 atoms): 65 s on 16 vCPUs (AMD EPYC).", "r²SCAN single point in our DFT code (80 atoms): 197 s on 16 vCPUs (AMD EPYC)."]}